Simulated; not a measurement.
{"material": "amorphous Si₈₉Ge₁₁ oxide", "family": "silicate glasses and oxynitrides", "design": {"base": "Si", "second": "Ge", "second_percent": 11, "third": null, "third_percent": 0, "fourth": null, "fourth_percent": 0, "nitrogen": 0}, "nominal_atomic_percent": {"Ge": 3.67, "O": 66.67, "Si": 29.67}, "method": "The learned potential PET-MAD-S 1.6 cooled 6 melts of about 100 atoms (starting temperature 4400 to 4500 K) at 97 to 99 K/ps, with its pressure corrected to DFT's, to 45% of their starting temperature, and then to 300 K in a few ps. r²SCAN+rVV10 then relaxed each glass's atoms and volume at 0 K. Springs kept the hot anions from pairing. So fast a quench leaves more disorder than a real glass has, and the composition may really crystallise or unmix. VASP then calculated the cells in r²SCAN+rVV10 at one k-point, without spin. A cell counts as relaxed if no force is over 0.15 eV/Å. A learned potential proposes how the ions follow a strain or a field, and directions in which it slides are pinned. That can leave one cell's modulus a fifth too high. The moduli are Voigt's averages, an upper bound. Neighbours are counted within 1.32 times the cation's usual distance to its three nearest anions, and their means are over the cations. The mean bond length averages each kind of bond's median. The formation energy is from the elements' crystals and molecules, whose runs had their own cutoff and k-meshes, with no correction. The electrons' responses are plain r²SCAN's. The spectrum is of independent electrons on a finer mesh, with the empty bands raised by HSE06's shift. Tauc's line is fitted where α is 30,000 to 100,000 per cm, and no gap is given where it ends well below the cells' lowest transitions. The index is at 633 nm, from ε∞ in a finite field, with that spectrum's dispersion.", "check_against_measurements": {"summary": "Against measurements on dense films and bulk glasses of oxides and oxynitrides, this method's mean error, and its root-mean-square error in a change, were: density 1% low and 5% (45 cases); Young's modulus 18% low and 21% (29 cases); index 1% high and 3% (34 cases); dielectric constant κ 3% low and 37% (76 cases); Tauc gap 13% low and 23% (31 cases, and 1 with no value). Over amorphous materials of all sorts, they were 1% high and 2% for 50 bond lengths, and 1% high and 13% for 53 coordination numbers. No formation energy or thermal conductivity was compared.", "properties": {"density": {"bar": "met", "least_change_taken_as_resolved": "12%"}, "Young's modulus": {"bar": "missed, with an error in a change of 21% (23% among films), against a bar of 11% and 64% for predicting no change", "least_change_taken_as_resolved": "26%"}, "refractive index": {"bar": "missed, with an error in a change of 4.1% among films, against a bar of 3.5% and 19% for predicting no change", "least_change_taken_as_resolved": "7%"}, "dielectric constant κ": {"bar": "missed, with an error in a change of 37% (45% among films), against a bar of 15% and 90% for predicting no change", "least_change_taken_as_resolved": "45%"}, "Tauc gap": {"bar": "missed, with an error in a change of 23%, against a bar of 9% and 39% for predicting no change", "least_change_taken_as_resolved": "26%"}, "mean bond length": {"bar": "missed, with an error in a change of 2.7% among films, against a bar of 2% and 22% for predicting no change", "least_change_taken_as_resolved": "4%"}, "mean coordination number": {"bar": "missed, with an error in a change of 13% (15% among films), against a bar of 10% and 69% for predicting no change", "least_change_taken_as_resolved": "17%"}}}, "density_g_per_cm3": {"mean": 2.391, "standard_error": 0.037, "cells": 6}, "youngs_modulus_gpa": {"mean": 65.36, "standard_error": 3.749, "cells": 6}, "refractive_index": {"mean": 1.49, "standard_error": 0.004, "cells": 4}, "static_dielectric_constant": {"mean": 4.03, "standard_error": 0.04, "cells": 4}, "tauc_gap_ev": {"mean": 5.878, "standard_error": 0.667, "cells": 4}, "mean_coordination": {"mean": 4.005, "standard_error": 0.005, "cells": 6}, "mean_bond_length_angstrom": {"mean": 1.635, "standard_error": 0.002, "cells": 6}, "formation_energy_ev_per_atom": {"mean": -2.828, "standard_error": 0.013, "cells": 6}, "reuss_lower_bound_on_youngs_modulus_gpa": 52.664, "neighbours": {"Ge": {"O": {"number": 4.0, "median_distance_angstrom": 1.752}}, "O": {"Ge": {"number": 0.22, "median_distance_angstrom": 1.752}, "Si": {"number": 1.782, "median_distance_angstrom": 1.621}}, "Si": {"O": {"number": 4.006, "median_distance_angstrom": 1.621}}}, "spectrum": {"note": "Near and below the gap it includes the defect states that so fast a quench leaves.", "photon_energy_ev": [4.9, 5.4, 5.9, 6.4, 6.9, 7.4, 7.9, 8.4, 8.9], "epsilon_2": [0.0, 0.0, 0.002, 0.011, 0.061, 0.157, 0.255, 0.33, 0.422]}, "notes_on_the_results": {"remarks": ["HSE06's highest filled and lowest empty levels at Γ, which may be a defect's, lie 6.27, 6.41, 5.45, 6.87 eV apart in the cells. It puts the six levels on each side of the gap 1.29 eV further apart, on average, than r²SCAN does.", "Tauc's line is fitted to the cells' mean r²SCAN spectrum of independent electrons, raised by that much, where α is 30,000 to 100,000 cm⁻¹. α first reaches 10,000 cm⁻¹ at 6.75 eV and 100,000 cm⁻¹ at 8.65 eV.", "The cells' own indices are 1.500, 1.486, 1.482, 1.492, and those cells' mean density is 2.444 g/cm³."]}, "run_times": ["melt and quench on the learned potential PET-MAD-S 1.6 (with VASP's single points, to correct its pressure), 6 runs (99 to 102 atoms): 4,852 to 7,692 s each on 4 vCPUs (AMD EPYC).", "r²SCAN+rVV10 relaxation in VASP, 6 runs (99 to 102 atoms): 429 to 1,337 s each on 16 vCPUs (AMD EPYC, Intel Xeon).", "r²SCAN response to a field in VASP, 4 runs (99 to 102 atoms): 747 to 2,047 s each on 16 vCPUs (AMD EPYC, Intel Xeon).", "r²SCAN+rVV10 force constants in VASP, 4 runs (99 to 102 atoms): 870 to 1,333 s each on 16 vCPUs (AMD EPYC, Intel Xeon).", "r²SCAN+rVV10 elastic constants in VASP, 6 runs (99 to 102 atoms): 1,480 to 2,246 s each on 16 vCPUs (AMD EPYC, Intel Xeon).", "HSE06 levels in VASP, 4 runs (99 to 102 atoms): 151 to 197 s each on 16 vCPUs (AMD EPYC, Intel Xeon).", "r²SCAN optical spectrum in VASP, 4 runs (99 to 102 atoms): 364 to 738 s each on 16 vCPUs (AMD EPYC, Intel Xeon).", "r²SCAN response to a field in VASP (again, by damped steps, as the Born charges had missed their sum rule), 2 runs (99 to 102 atoms): 1,596 to 3,075 s each on 16 vCPUs (AMD EPYC)."]}